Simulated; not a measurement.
{"formula": "La4NiCu3", "space_group": "Pm", "property": "electric field gradients and quadrupole couplings", "method": {"name": "r²SCAN", "program": "our DFT code", "known_error": "In our tests on 74 crystals, 83 quadrupole couplings of various elements lay typically 10% from the measured ones, and within 25% four times in five, though small ones can be far off."}, "notes": ["The gradients are for atoms at rest. Vzz is the tensor's principal value of largest size. A coupling is the size of eQVzz/h, for the isotope's tabulated quadrupole moment Q (Stone, IAEA, INDC(NDS)-0833, 2021). A site's number counts its element's sites in the structure's order.", "The gradient at Ni is less sure than the known error says. In our repeats of gradients over 0.3 × 10²¹ V/m² that passed our other checks, our DFT code's and VASP's sizes differed by over a quarter at 17 of 48 sites of Ni and 12 of 44 of Ir, against 4% of all others."], "caution": "Some of these results are doubtful; see the notes after them.", "structure": {"cell": {"a": 5.608, "b": 4.573, "c": 7.531, "beta": 90.38}, "sites": [["La", "1a", 0, 0, 0], ["La", "1a", 0.2995, 0, 0.4857], ["La", "1b", 0.502, 0.5, 0.8588], ["La", "1b", 0.7839, 0.5, 0.3474], ["Ni", "1a", 0.4986, 0, 0.136], ["Cu", "1a", 0.8018, 0, 0.636], ["Cu", "1b", 0.2868, 0.5, 0.2067], ["Cu", "1b", 0.9997, 0.5, 0.7076]], "relaxed_in": "r²SCAN", "starting_structure": "a guess, made by putting other elements into another crystal's structure, and relaxing or resizing it with learned potentials"}, "values": {"sites": {"La1": {"Vzz_1e21_V_per_m2": 7.78, "asymmetry": 0.19, "isotope": "139La", "quadrupole_coupling_size_MHz": 38.7, "highest_NQR_line_MHz": 8.27}, "La2": {"Vzz_1e21_V_per_m2": 8.23, "asymmetry": 0.34, "isotope": "139La", "quadrupole_coupling_size_MHz": 41.0, "highest_NQR_line_MHz": 8.68}, "La3": {"Vzz_1e21_V_per_m2": 8.57, "asymmetry": 0.63, "isotope": "139La", "quadrupole_coupling_size_MHz": 42.7, "highest_NQR_line_MHz": 8.77}, "La4": {"Vzz_1e21_V_per_m2": 10.2, "asymmetry": 0.35, "isotope": "139La", "quadrupole_coupling_size_MHz": 50.6, "highest_NQR_line_MHz": 10.7}, "Ni": {"Vzz_1e21_V_per_m2": -5.0, "asymmetry": 0.23, "isotope": "61Ni", "quadrupole_coupling_size_MHz": 19.6, "highest_NQR_line_MHz": 9.87}, "Cu1": {"Vzz_1e21_V_per_m2": -6.06, "asymmetry": 0.22, "Vzz_axis": "along b", "isotope": "63Cu", "quadrupole_coupling_size_MHz": 32.2, "highest_NQR_line_MHz": 16.2}, "Cu2": {"Vzz_1e21_V_per_m2": -6.36, "asymmetry": 0.29, "Vzz_axis": "along b", "isotope": "63Cu", "quadrupole_coupling_size_MHz": 33.8, "highest_NQR_line_MHz": 17.2}, "Cu3": {"Vzz_1e21_V_per_m2": -6.04, "asymmetry": 0.14, "Vzz_axis": "along b", "isotope": "63Cu", "quadrupole_coupling_size_MHz": 32.1, "highest_NQR_line_MHz": 16.1}}}, "ground_state": {"method": "r²SCAN", "program": "our DFT code", "energy_above_hull_meV_per_atom": 8, "magnetic_order": "none"}, "notes_on_the_results": {"notes": ["By Löwdin's projections, Cu1's d orbitals hold 9.70 electrons, and dxy + dx²−y² − (dxz + dyz)/2 − dz² is 0.00, with z along the axis of Vzz; Cu2's d orbitals hold 9.68 electrons, and dxy + dx²−y² − (dxz + dyz)/2 − dz² is 0.00, with z along the axis of Vzz; Cu3's d orbitals hold 9.70 electrons, and dxy + dx²−y² − (dxz + dyz)/2 − dz² is −0.01, with z along the axis of Vzz. These counts move charge from anions to cations, so they compare only between sites with like neighbours, and to about 0.03 electron. A positive imbalance makes Vzz more positive, but uneven p orbitals, which aren't counted, often outweigh it.", "At La1, La2, La3, La4 and Ni, a coarser mesh of k-points may change the gradient by up to a quarter, or by 0.04 × 10²¹ V/m² where it is small."]}, "run_times": {"this_property": ["Our DFT code, r²SCAN single point with electric field gradients, 2 runs (8 atoms): 58 s (960 k-points) and 1.8 min (2,016 k-points) on 16 vCPUs (AMD EPYC).", "Our DFT code, r²SCAN single point (8 atoms, 480 k-points): 39 s on 16 vCPUs (AMD EPYC).", "Together these used 54 vCPU-minutes."]}}